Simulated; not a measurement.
{"material": "amorphous SiO₂/largely crystalline HfO₂ with an oxide layer of 75% Y and 25% La", "family": "dipole layers between amorphous silica and largely crystalline hafnia", "design": {"dopant": "Y", "codopant": "La", "share": 25}, "added_cations_1e14_per_cm2": {"La": 1.81, "Y": 5.44}, "method": "Learned potentials made this structure. NEP89 quenched the two films, and PET-MAD relaxed them, and then, with every mass set to 25 u, melted the middle of the stack at 5000 K, held it at 3200 K for 4.5 ps, cooled it to 1400 K in 9 ps and then to 100 K, and relaxed it. r²SCAN in our DFT code at 500 eV (PAW, Γ point, dipole correction) then relaxed it for up to 12 steps, towards 0.12 eV/Å. Atoms tagged 0 stayed where the potentials put them, and those tagged 2 moved as one body. The undoped stacks' and crystalline oxides' values were calculated beforehand in our DFT code, with the same PAW files. A threshold shift is the vacuum step of a blank, which is the same stack with a layer of HfO₂, less this stack's.", "check_against_measurements": {"summary": "This method missed its check against measured shifts twice. At first, against the stack with no layer, only three of La, Al, Y, Mg and Sc had the right sign, where four were asked. The blank was brought in after that, and Ti, Ta, Sr and three lanthanides were tried, the last with Y standing in for them in the melt. Differences between layers were then 0.32 V off (root mean square), where 0.25 was allowed and predicting no change gives 0.44. Against the blank, ten of the 11 shifts were too negative, and two of the three measured as positive weren't reproduced. The most negative shift was about twice the largest reported for it, and for the four new elements with negative measured shifts, differences were no better than predicting none. So the check supports a large change's direction, and not its size. Most measured doses are unknown, and two values are inferred from abstracts. The other elements, and the gap, thickness and energy, are unchecked.", "properties": {"threshold shift": {"bar": "missed, with differences between layers 0.32 V off, where 0.25 was allowed and predicting no change gives 0.44, and two of three measured positive shifts not reproduced", "least_change_taken_as_resolved": "0.75 V"}}}, "limits": "There is no silicon channel, gate metal or fixed charge, and the layer was put at the interface by hand. The potentials have no explicit long-range electrostatics. PET-MAD's energies favour large dipoles more than r²SCAN's do, so it probably exaggerates differences between layers. The slab's free faces can set its gap. The melt's height is fixed by an assumed volume for each oxide, which the added thickness mostly repeats.", "zero_of_the_shifts": "The blank only adds HfO₂ to HfO₂, which should shift nothing, yet its vacuum step lies 0.26 ± 0.05 V from that of the stack with no layer, for an unknown cause. So the zero of these shifts is unsure by about that much, and those from the blank were mostly more negative than the measured ones.", "cells": 128, "threshold_shift_V": {"mean": -0.357, "standard_error": 0.072}, "added_thickness_angstrom": {"mean": 2.643, "standard_error": 0.021}, "slab_gap_r2SCAN_plus_HSE06_opening_eV": {"mean": 4.962, "standard_error": 0.036}, "energy_per_cation_from_crystalline_oxide_eV": {"mean": -0.188, "standard_error": 0.029}, "single_cells_shifts_V": [0.45, -0.63, 0.01, -0.67, -0.3, -0.78, 0.09, -1.17, -0.09, -0.4, -1.48, -0.89, -1.36, 0.22, 0.45, -1.01, 0.11, -0.85, 2.37, 0.36, -1.11, -1.42, -0.17, -2.07, -0.4, 0.38, 0.87, -0.42, 0.14, 0.44, 0.39, -1.02, -0.06, -0.7, 0.02, -0.86, -0.18, 0.26, 0.36, 0.18, 0.22, -0.93, -0.86, 0.43, 1.51, 0.18, 0.57, -0.56, -0.59, 0.07, 0.14, -1.63, 0.92, -0.43, 0.09, -0.18, -0.39, -0.74, -0.16, -0.58, -0.66, 0.42, -0.03, -0.01, 0.13, -1.87, -0.3, -0.45, -1.82, 0.17, -0.62, 0.94, 0.51, -0.05, -0.92, -1.62, 0.61, 0.08, -2.23, -0.26, -1.25, -1.18, -1.37, -0.79, -0.99, -1.3, -0.26, -0.6, -1.43, -0.3, 1.03, -0.38, -0.12, 0.62, 0.05, 0.12, -2.28, -0.04, -1.41, -1.62, -0.64, 0.48, 0.94, -0.77, -1.1, -0.67, -0.94, -1.2, -0.51, -1.48, 0.99, -0.06, 0.06, 1.33, -0.57, 0.18, -1.1, -1.01, -0.54, -0.08, -0.88, 0.59, 0.4, -0.35, 0.27, -1.08, -2.33, -0.29], "report": "Means over 128 cells, each ± its standard error. Of its oxygens, 50% also bind Si and 52% Hf. Its depths have a standard deviation of 2.0 Å.\nY: effective coordination number 5.2, with Y–O bonds of 2.26 Å. Of its oxygens, 46% also bind Si and 58% Hf. Its depths have a standard deviation of 2.1 Å.\nAgainst the stack with no layer, Si–O–Si bridges change by −3.0 ± 0.2 a cell, and oxygens on just one Si by +6.1 ± 0.4. Against the blank, whose HfO₂ itself opens about two bridges, they change by −1.0 ± 0.2 and +2.0 ± 0.4.\nThickness added to the stack with no layer: +2.64 ± 0.02 Å. The melt was held 2.79 Å taller, by an assumed 38.5 Å³ for each added cation with its oxygen, so this thickness mostly repeats an input.\nGap of the whole slab: 4.96 ± 0.04 eV, against 5.09 in the blank. It is r²SCAN's mean of 3.95 eV, plus the 1.01 eV that HSE06 adds in 4 of the cells.\nIn r²SCAN the highest filled state lies 95% on O, with 24% in the two unmelted outer layers. In r²SCAN the lowest empty state lies 44% on O, 42% on Hf, 6% on La, with 64% in the two unmelted outer layers. A state's shares are as our DFT code divides it among the atoms, and another division would give other shares.\nEnergy to take in a cation from La₂O₃ (space group 164, relaxed in r²SCAN in VASP) and Y₂O₃ (space group 206, relaxed in r²SCAN in VASP): −0.19 ± 0.03 eV. It includes what the fast quench leaves in the glass.\nr²SCAN's root mean square force on the melted atoms was 0.19 eV/Å before it relaxed them. The largest force left in a cell has a median of 0.10 eV/Å, and is at most 3.03.", "run_times": ["melt and quench of 2 cells with the learned potential PET-MAD, 64 runs (164 atoms): 2,254 to 5,238 s each on 4 vCPUs (AMD EPYC, Intel Xeon).", "r²SCAN relaxation in our DFT code, 128 runs (164 atoms): 128 to 759 s each on 16 vCPUs (AMD EPYC, Intel Xeon).", "HSE06 single point in our DFT code, 4 runs (164 atoms): 476 to 512 s each on 16 vCPUs (AMD EPYC)."]}